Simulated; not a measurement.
{"formula": "SrTeSe2", "space_group": "Cmc2_1", "property": "effective masses", "method": {"name": "r²SCAN+rVV10 without spin–orbit coupling or phonons, as the bare bands' conductivity masses, averaged over each edge's carriers at 300 K", "program": "The DFT code and BoltzTraP2 26.3.1", "known_error": "In our tests against HSE06 with spin–orbit coupling, r²SCAN's mean masses were 8% off for the electrons of 12 semiconductors and 13% off for the holes of nine, which were mostly too light."}, "notes": ["A carrier's mass is the harmonic mean over directions.", "The distance to the next band is the least at one k-point, among the states within 0.1 eV of the edge.", "Spin–orbit coupling on its heavy atoms can change the masses markedly.", "Coordinates of k are in the reciprocal axes of the conventional cell.", "The remaining notes are on the crystal's structure and ground state.", "Without spin–orbit coupling, a narrow gap in r²SCAN+rVV10 of a compound of Sb, Te, Hg or Tl can be too wide as well as too narrow."], "caution": "Some of these results are doubtful; see the notes after them.", "values": {"electron_mass_mₑ": 0.47, "electron_masses_by_direction_mₑ": {"along a": 0.25, "along c": 0.46, "along b": 3.4}, "electron_density_of_states_mass_mₑ": 0.98, "effective_density_of_conduction_states_at_300_K_per_cm3": 2.4e+19, "conduction_bottom_at": "near k = (0, 0.32, 0)", "distance_to_the_next_conduction_band_eV": 0.56, "hole_mass_mₑ": 1.0, "hole_masses_by_direction_mₑ": {"along c": 0.71, "along a": 1.1, "along b": 1.8}, "hole_density_of_states_mass_mₑ": 1.6, "effective_density_of_valence_states_at_300_K_per_cm3": 5e+19, "valence_top_at": "near k = (0.86, 0, 0)", "distance_to_the_next_valence_band_eV": 0.67}, "structure": {"cell": {"a": 8.001, "b": 8.857, "c": 7.06}, "sites": [["Sr", "4a", 0, 0.152, 0], ["Te", "4a", 0, 0.246, 0.48], ["Se", "8b", 0.2403, 0.1056, 0.6514]], "relaxed_in": "r²SCAN+rVV10", "starting_structure": "a calculated one from the Alexandria database"}, "ground_state": {"method": "r²SCAN+rVV10", "program": "dft", "energy_above_hull_meV_per_atom": 63, "magnetic_order": "none"}, "notes_on_the_results": {"notes": ["HSE06 puts the valence top at zone-boundary point k = (0, 1, 0), so the holes' masses may differ from these."]}, "run_times": {"this_property": ["r²SCAN+rVV10 single point with band energies, 2 runs (8 atoms, 96 k-points): 14 s (bands at 2 k-points) and 30 s (bands at 45 k-points) on 4 vCPUs (AMD EPYC).", "r²SCAN+rVV10 single point with band energies, 5 runs (8 atoms, 96 k-points): from 15 s (bands at 243 k-points) to 32 s (bands at 320 k-points) on 16 vCPUs (AMD EPYC), summing to 1.9 min.", "BoltzTraP2, band interpolation and Boltzmann transport (8 atoms, 4 bands, 707 irreducible k-points): 19 s on 4 vCPUs (AMD EPYC).", "Together these used 35 vCPU-minutes."]}}